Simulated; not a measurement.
{"formula": "BaPb5Br12", "space_group": "C2/m", "property": "Bader charges", "method": {"name": "r²SCAN+rVV10, with Bader's analysis of the density", "program": "our DFT code", "known_error": "In our tests on over 100 crystals, our DFT code's and VASP's mean charges of an element differed by 0.01 e in the median, and by about 0.3 e at most, in perchlorates, where our DFT code's match a calculation with all the electrons."}, "notes": ["Sites are numbered by element in the order of the structure's list, and are given only where an element's atoms differ by 0.05 e or more.", "A Bader charge is not an oxidation state: in a salt it's usually smaller, and in an alloy it also counts how the atoms share the space.", "Our own script averages the atoms' charges, and gives any maximum of the density on a bond between two like atoms of a non-metal or metalloid to those atoms.", "The values leave out spin–orbit coupling.", "The remaining notes are on the crystal's structure and ground state.", "Without spin–orbit coupling, the gap in r²SCAN+rVV10 of a halide of Tl or Pb is typically about 10% too narrow.", "With spin–orbit coupling a gap in r²SCAN+rVV10 is usually too narrow, so it needn't be nearer the real one than the gap without."], "structure": {"cell": {"a": 7.827, "b": 13.554, "c": 12.481, "beta": 102.07}, "sites": [["Ba", "2a", 0, 0, 0], ["Pb", "2d", 0, 0.5, 0.5], ["Pb", "4g", 0, 0.3333, 0], ["Pb", "4h", 0, 0.1666, 0.5], ["Br", "4i", 0.123, 0, 0.3668], ["Br", "4i", 0.3053, 0, 0.8648], ["Br", "8j", 0.1232, 0.333, 0.3707], ["Br", "8j", 0.2202, 0.1752, 0.1351]], "relaxed_in": "r²SCAN+rVV10", "starting_structure": "a calculated one from the Alexandria database"}, "values": {"mean_charges_e": {"Ba": 1.55, "Pb": 1.2, "Br": -0.63}, "charges_of_unlike_sites_e": {"Br1": -0.61, "Br2": -0.65, "Br3": -0.6, "Br4": -0.65}, "mean_basin_volumes_Å3": {"Ba": 28.1, "Pb": 25.7, "Br": 40.2}}, "ground_state": {"method": "r²SCAN+rVV10", "program": "our DFT code", "energy_above_hull_meV_per_atom": 60, "magnetic_order": "none"}, "run_times": {"this_property": ["Our DFT code, r²SCAN+rVV10 single point with Bader charges (18 atoms, 63 k-points): 20 s on 16 vCPUs (Intel Xeon)."]}}